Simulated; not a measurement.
{"formula": "La4YSe5", "space_group": "I4/m", "property": "plasma frequency and Fermi velocity", "method": {"name": "r²SCAN+rVV10", "program": "The DFT code and BoltzTraP2 26.3.1", "known_error": "In our tests on 28 metals, its plasma frequencies missed the measured ones by 13% in the median and were mostly too high, most of all in the magnets Fe and FeSn, at 1.7 and 2.6 times the measured."}, "notes": ["BoltzTraP2 interpolated the bands from 2130 irreducible k-points. The sums over the Fermi surface are at 300 K, without spin–orbit coupling. The plasma frequency is Drude's, unscreened. All electrons are taken to have one mean free path λ, which isn't calculated. Correlations that make electrons heavier are left out."], "values": {"plasma_frequency_eV": 4.75, "rms_fermi_velocity_1e5_m_per_s": 6.15, "resistivity_times_mean_free_path_1e-16_ohm_m2": 14.6, "lowest_plasma_frequency_eV": 4.62, "highest_plasma_frequency_eV": 5.01, "resistivity_times_mean_free_path_along_best_axis_1e-16_ohm_m2": 13.3, "resistivity_times_mean_free_path_along_worst_axis_1e-16_ohm_m2": 15.3}, "structure": {"cell": {"a": 9.5, "c": 6.027}, "sites": [["La", "8h", 0.1962, 0.4047, 0], ["Y", "2a", 0, 0, 0], ["Se", "2b", 0, 0, 0.5], ["Se", "8h", 0.0996, 0.7125, 0]], "relaxed_in": "r²SCAN+rVV10", "starting_structure": "a calculated one from the Alexandria database"}, "ground_state": {"method": "r²SCAN+rVV10", "program": "dft", "energy_above_hull_meV_per_atom": 13, "magnetic_order": "none"}, "notes_on_the_results": {"notes": ["The plasma frequency is 4.62 eV in the ab plane and 5.01 along c, with a root mean square of 4.75. On their own k-mesh, these sums have 0.62 states per eV and atom at the Fermi level.", "The resistivity times λ is 15.3 × 10⁻¹⁶ Ω m² in the ab plane and 13.3 along c, with a harmonic mean of 14.6."]}, "run_times": {"this_property": ["r²SCAN+rVV10 single point with band energies, 10 runs (10 atoms, 180 k-points): from 10 s (bands at 42 k-points) to 46 s (bands at 1,065 k-points) on 16 vCPUs (AMD EPYC), summing to 5.1 min.", "BoltzTraP2, band interpolation and Boltzmann transport, 5 runs (10 atoms, 7 bands): from 6 s (42 irreducible k-points) to 31 s (2,130 irreducible k-points) on 4 vCPUs (AMD EPYC), summing to 59 s.", "Together these used 85 vCPU-minutes."]}}